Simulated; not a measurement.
{"formula": "Zn2Si2SbAs3", "space_group": "C2", "property": "Mössbauer parameters", "of": {"nucleus": "121Sb"}, "method": {"name": "r²SCAN", "program": "dft", "known_error": "In our tests its isomer shifts missed 16 measured ones by 0.5 mm/s on average, and its quadrupole couplings missed 83 measured ones of various elements, three of them Sb's, by 10% in the median."}, "notes": ["The parameters are for atoms at rest. Velocities are for the γ ray of 37.13 keV. The coupling is eQVzz, for the ground level's tabulated quadrupole moment Q of −543 mb (Stone, IAEA, INDC(NDS)-0833, 2021).", "The isomer shift is against InSb, from the density at the nucleus by a straight line that is fitted to the measured shifts of 16 sites. In our tests that line put InSb itself at +0.47 mm/s, and not at zero. How well it ranks similar crystals hasn't been tested.", "Spin–orbit coupling is left out, which can move the gradients at and beside Sb. In our tests it moved some heavy elements' by next to nothing, and Bi's in Bi₂Se₃ by over half."], "caution": "The crystal's structure or ground state is in some doubt; see the notes after the results.", "structure": {"cell": {"a": 12.498, "b": 5.71, "c": 5.738, "beta": 116.67}, "sites": [["Zn", "4c", 0.1306, 0, 0.8673], ["Si", "4c", 0.1291, 0.5255, 0.3906], ["Sb", "2a", 0, 0.2702, 0], ["As", "2b", 0, 0.755, 0.5], ["As", "4c", 0.2499, 0.2658, 0.7359]], "relaxed_in": "r²SCAN", "starting_structure": "a calculated one, made by putting other elements into a structure from the Materials Project or the Crystallography Open Database and relaxing it with the learned potential PET-OMat"}, "values": {"sites": {"Sb": {"isomer_shift_mm_per_s": 0.81, "quadrupole_coupling_mm_per_s": 10.79, "Vzz_1e21_V_per_m2": -24.6, "asymmetry": 0.76, "Vzz_axis": "at 86° to its shortest bond (to Si)"}}}, "ground_state": {"method": "r²SCAN", "program": "dft", "energy_above_hull_meV_per_atom": 32, "magnetic_order": "none"}, "notes_on_the_results": {"notes": ["By Löwdin's projections, Sb's valence shell holds 1.64 s and 3.82 p electrons, of which the p orbital along the axis of Vzz holds 1.57 electrons, and the two across it 1.13 each on average. These counts move charge from anions to cations, so they compare only between sites with like neighbours, and to about 0.03 electron. In our tests such counts followed large changes of a gradient, but not always those of about 10%. In a few test crystals an s electron was worth about −19 mm/s of shift, and a p electron +1.", "The remaining notes are on the crystal's structure and ground state.", "Without spin–orbit coupling, a narrow gap in r²SCAN of a compound of Sb, Te, Hg or Tl can be too wide as well as too narrow."]}, "run_times": {"this_property": ["r²SCAN single point with electric field gradients (8 atoms, 200 k-points): 18 s on 4 vCPUs (AMD EPYC).", "r²SCAN single point (8 atoms, 200 k-points): 22 s on 4 vCPUs (AMD EPYC).", "Together these used 2.7 vCPU-minutes."]}}